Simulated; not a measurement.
{"formula": "Zr2AlSi2", "space_group": "C2/c", "property": "relaxed structure and formation energy", "method": {"name": "r²SCAN", "program": "dft", "known_error": "On alloys and other crystals with few anions or none in our tests, it missed measured formation enthalpies by 0.05 eV per atom and volumes by 1.5% on average. Its competing phases and elements may have used any of our builds. Put on one zero, their energies agreed within 0.13 meV per atom in nine of ten, but about one magnetic run in fifty ended in another state."}, "notes": ["A learned potential took the relaxation's first steps, and DFT finished it. No distortion of lower symmetry was looked for, except any that an order of spins or orbitals brings, so the crystal may be unstable against one.", "The hull is built from a list of measured and predicted phases of these elements, in the same method. Most of those were relaxed by a learned potential and then loosely by DFT, which in a few left the potential's cell as it was.", "In our tests the cohesive energies of 22 transition metals missed by 0.4 eV per atom on average, and a compound carries its elements' errors in proportion.", "The states at the Fermi level are averaged over about 0.1 eV.", "The formation energy is relative to ω-Zr (lower in r²SCAN than its usual form), fcc Al and diamond Si."], "values": {"formation_energy_eV_per_atom": -0.773, "energy_above_hull_meV_per_atom": 22, "cohesive_energy_eV_per_atom": 5.63, "band_gap_eV": 0.0, "states_at_fermi_level_per_eV_per_atom": 0.42, "unenhanced_sommerfeld_coefficient_mJ_per_K2_per_mol_of_atoms": 0.98, "density_g_per_cm3": 5.19, "volume_Å3_per_atom": 17.0, "magnetic_order": "none", "dimensions_of_bonding": 3, "is_polar": false, "nearest_neighbours_Å": {"Si–Si": 2.4, "Al–Si": 2.5, "Zr–Si": 2.81}, "neighbours": {"Zr": "6 Si at 2.81 to 2.86 Å, 4 Al at 2.93 to 3.36 Å and 5 Zr (3 at 3.34, 1 at 3.40 and 1 at 3.47 Å)", "Al": "4 Si (2 at 2.50 and 2 at 2.54 Å) and 6 Zr (2 at 2.93, 2 at 3.00 and 2 at 3.16 Å)", "Si": "1 Si at 2.40 Å, 2 Al at 2.50 and 2.54 Å and 6 Zr at 2.81 to 2.86 Å"}, "lowest_mixture_of_other_formulas": [{"formula": "ZrSi", "space_group": "Cmcm", "share_of_atoms": 0.533, "formation_energy_eV_per_atom": -0.98, "structure_is_from": "the Materials Project"}, {"formula": "ZrAl3", "space_group": "I4/mmm", "share_of_atoms": 0.267, "formation_energy_eV_per_atom": -0.525, "structure_is_from": "the Materials Project"}, {"formula": "ZrSi2", "space_group": "Cmcm", "share_of_atoms": 0.2, "formation_energy_eV_per_atom": -0.658, "structure_is_from": "the Materials Project"}], "energy_above_that_mixture_meV_per_atom": 22}, "structure": {"cell": {"a": 9.279, "b": 5.232, "c": 7.253, "beta": 105.14}, "sites": [["Zr", "8f", 0.149, 0.136, 0.1467], ["Al", "4e", 0, 0.6853, 0.25], ["Si", "8f", 0.1379, 0.3653, 0.4979]], "relaxed_in": "r²SCAN", "before_relaxation": {"source": "a calculated one from the Alexandria database", "space_group": "C2/c", "cell": {"a": 9.31, "b": 5.255, "c": 7.268, "beta": 105.21}, "sites": [["Zr", "8f", 0.1491, 0.1361, 0.1466], ["Al", "4e", 0, 0.6895, 0.25], ["Si", "8f", 0.1379, 0.3658, 0.4973]]}}, "notes_on_the_results": {"notes": ["Another structure of this formula, one from Alexandria in space group Immm, lies 18 meV per atom below the crystal. That structure has a formation energy of −0.791 eV per atom and 17.2 Å³ per atom, and is listed with 5 atoms in its primitive cell. On its own mesh of k-points, that structure's gap is zero in r²SCAN.", "No lower state came from starting with parallel or opposed spins."]}, "run_times": {"relaxation_and_ground_state": ["The learned potential PET-MAD, first guess at the structure, which DFT may not use (10 atoms): 12 s on 4 vCPUs (AMD EPYC).", "r²SCAN single point, 2 runs (10 atoms): 10 s (200 k-points, light settings) and 12 s (72 k-points, spin-polarised) on 4 vCPUs.", "r²SCAN single point, 9 runs: from 6 s to 28 s (both of those: 10 atoms, 200 k-points, spin-polarised, light settings) on 16 vCPUs, summing to 92 s.", "r²SCAN relaxation (10 atoms, 240 k-points, 5 steps): 11 s on 16 vCPUs (AMD EPYC).", "r²SCAN single point with band energies (10 atoms, 240 k-points, bands at 369 k-points): 10 s on 16 vCPUs (AMD EPYC).", "Together these used 32 vCPU-minutes."]}}